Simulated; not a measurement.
{"formula": "BaYZn3CoO7", "space_group": "Cmc2_1", "property": "relaxed structure and formation energy", "method": {"name": "r²SCAN+U (U = 2.3 eV on Co)", "program": "dft", "known_error": "On oxides and halides with a U in our tests, it missed measured formation enthalpies by 0.03 eV per atom and volumes by 1% on average. Its competing phases and elements may have used any of our builds. Put on one zero, their energies agreed within 0.13 meV per atom in nine of ten, but about one magnetic run in fifty ended in another state."}, "notes": ["A learned potential took the relaxation's first steps, and DFT finished it. No distortion of lower symmetry was looked for, except any that an order of spins or orbitals brings, so the crystal may be unstable against one.", "The hull is built from a list of measured and predicted phases of these elements, in the same method. Most of those were relaxed by a learned potential and then loosely by DFT, which in a few left the potential's cell as it was.", "The energies of the metals with a U, and of O₂, F₂ and Cl₂, each have a shift that is fitted to measured formation enthalpies.", "A label such as Zn1 counts that element's sites, in the structure's order.", "Its gap is called direct or indirect in the zone of the magnetic cell, which is twice as large as the crystal's primitive cell and folds its bands.", "In our tests on oxides, the gap in r²SCAN with a U missed measured ones by 0.5 eV on average, and was about as often too wide as too narrow.", "r²SCAN+U can choose the wrong magnetic order, or give one to a crystal that really has none.", "With a U, an order of the d orbitals can distort a crystal far more than it really does."], "caution": "Some of these results are doubtful; see the notes after them.", "values": {"formation_energy_eV_per_atom": -2.256, "energy_above_hull_meV_per_atom": 14, "band_gap_eV": 1.51, "gap_is_direct": true, "least_direct_gap_eV": 1.51, "density_g_per_cm3": 5.5, "volume_Å3_per_atom": 13.78, "magnetic_order": "antiferromagnetic", "kind_of_order_is_decided_in_this_method": true, "net_moment_μB_per_formula_unit": 0.0, "dimensions_of_bonding": 3, "is_polar": true, "nearest_neighbours_Å": {"Co–O": 1.84, "Zn–O": 1.92, "Y–O": 2.22, "Ba–O": 2.86}, "neighbours": {"Ba": "12 O at 2.86 to 3.68 Å, 4 Zn (2 at 3.53 and 2 at 3.62 Å), 1 Co at 3.59 Å and 1 Y at 3.61 Å [BaO₁₂ anticuboctahedron; 1 more O at 4.26 Å]", "Y": "6 O at 2.22 to 2.32 Å [YO₆ octahedron, angles 86 to 96°]", "Zn1 and Zn2": "4 O at 1.92 to 2.00 Å [ZnO₄ tetrahedron, angles 103 to 120°]", "Co": "4 O (1 at 1.84, 2 at 1.86 and 1 at 1.91 Å) [CoO₄ tetrahedron, angles 103 to 115°]", "O1 and O5": "2 Zn at 1.92 Å (105 to 109° apart), 1 Y at 2.22 to 2.23 Å and 2 Ba (1 at 2.86 to 2.87 and 1 at 3.33 to 3.68 Å)", "O2": "1 Co at 1.84 Å, 1 Zn at 2.00 Å (Co–O–Zn 112°), 1 Y at 2.32 Å and 2 Ba at 3.18 Å", "O3": "1 Co at 1.91 Å and 3 Zn at 1.99 Å", "O4": "1 Co at 1.86 Å, 1 Zn at 1.99 Å (Co–O–Zn 110°), 1 Y at 2.29 Å and 2 Ba at 2.89 and 3.51 Å"}, "shortest_distances_of_other_pairs_Å": {"Zn–Zn": 3.05, "Zn–Co": 3.15, "Y–Zn": 3.66, "Y–Co": 3.73}, "lowest_mixture_of_other_formulas": [{"formula": "ZnO", "space_group": "P6_3mc", "share_of_atoms": 0.436, "formation_energy_eV_per_atom": -1.71, "structure_is_from": "the Materials Project"}, {"formula": "Ba6Y2Co4O15", "space_group": "P2/c", "share_of_atoms": 0.346, "formation_energy_eV_per_atom": -2.565, "structure_is_from": "the Materials Project"}, {"formula": "Y2O3", "space_group": "Ia-3", "share_of_atoms": 0.128, "formation_energy_eV_per_atom": -3.96, "structure_is_from": "the Materials Project"}, {"formula": "ZnCo2O4", "space_group": "Fd-3m", "share_of_atoms": 0.09, "formation_energy_eV_per_atom": -1.439, "structure_is_from": "the Materials Project"}], "energy_above_that_mixture_meV_per_atom": 14}, "structure": {"cell": {"a": 6.314, "b": 11.074, "c": 10.251}, "sites": [["Ba", "4a", 0, 0.1833, 0], ["Y", "4a", 0, 0.1688, 0.3518], ["Zn", "4a", 0, 0.3297, 0.6714], ["Zn", "8b", 0.2416, 0.0819, 0.6696], ["Co", "4a", 0, 0.4991, 0.9223], ["O", "4a", 0, 0.0155, 0.2118], ["O", "4a", 0, 0.3429, 0.477], ["O", "4a", 0, 0.4997, 0.7357], ["O", "8b", 0.2305, 0.4073, 0.9769], ["O", "8b", 0.2455, 0.252, 0.224]], "relaxed_in": "r²SCAN+U (U = 2.3 eV on Co)", "before_relaxation": {"source": "a calculated one from the Materials Project", "space_group": "P6_3mc", "cell": {"a": 6.426, "c": 10.377}, "sites": [["Ba", "2b", "1/3", "2/3", 0], ["Y", "2b", "1/3", "2/3", 0.3616], ["Zn", "6c", 0.1702, 0.8298, 0.6779], ["Co", "2a", 0, 0, 0.4275], ["O", "2a", 0, 0, 0.2421], ["O", "6c", 0.16, 0.84, 0.4841], ["O", "6c", 0.4956, 0.5044, 0.2325]]}}, "notes_on_the_results": {"notes": ["The crystal's relaxation began in space group P6_3mc with 26 atoms in the primitive cell, and didn't keep that symmetry.", "Through its 12 O, Ba shares faces with 4 Y, edges with 9 Zn and 3 Co, and corners with 12 Ba. Through its 6 O, Y shares faces with 4 Ba, and corners with 9 Zn and 3 Co. Through its 4 O, each Zn shares edges with 3 Ba, and corners with 3 Y, 4 Zn (Zn–O–Zn 105 to 110°) and 2 Co. Through its 4 O, Co shares edges with 3 Ba, and corners with 3 Y and 6 Zn.", "The formation energy is relative to bcc Ba, hcp Y (ferromagnetic in r²SCAN, unlike the real metal; the moments lower that metal by about 40 meV per Y atom), hcp Zn, Co's fitted energy and O₂'s fitted energy.", "No other structure of this formula was found to lie lower.", "Occupations of the d shells' natural orbitals, out of 1 for each spin, with U = 2.3 eV on Co: Co, majority 1.00 × 2, 0.99 × 3 and minority 1.00, 0.31, 0.30, 0.19 × 2.", "The electrons with a U may settle in several states, and this is the lowest that a search found in this cell. The orbitals with a U have less symmetry than the starting structure, and the atoms were free to follow."]}, "run_times": {"relaxation_and_ground_state": ["The learned potential PET-OMat, first guess at the structure, which DFT may not use (26 atoms): 10 s on 4 vCPUs (AMD EPYC).", "r²SCAN+U single point (26 atoms, 48 k-points, spin-polarised): 78 s on 4 vCPUs (AMD EPYC).", "r²SCAN+U search for the lowest filling of the orbitals, 3 runs (spin-polarised, light settings): from 79 s (52 atoms, 4 k-points) to 9.1 min (26 atoms, 18 k-points) on 4 vCPUs (AMD EPYC), summing to 14 min.", "r²SCAN+U single point, 8 runs (26 atoms): from 17 s (32 k-points, light settings) to 81 s (48 k-points, spin-polarised) on 4 vCPUs (AMD EPYC), summing to 6.3 min.", "r²SCAN+U single point, 12 runs (spin-polarised): from 15 s (26 atoms, 32 k-points, light settings) to 55 s (52 atoms, 54 k-points) on 16 vCPUs (AMD EPYC), summing to 6.0 min.", "r²SCAN+U relaxation, 2 runs (26 atoms, spin-polarised): 34 s (32 k-points, 7 steps) and 60 s (48 k-points, 8 steps) on 16 vCPUs (AMD EPYC).", "r²SCAN+U single point with band energies, 2 runs (52 atoms, 54 k-points, spin-polarised): 64 s (bands at 15 k-points) and 3.2 min (bands at 55 k-points) on 16 vCPUs (AMD EPYC).", "Together these used 4.6 vCPU-hours."]}}